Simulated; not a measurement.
{"formula": "MnTi2S6", "space_group": "C2/m", "property": "one free layer's structure and bands, and the energy to peel it off the crystal", "method": {"name": "r²SCAN+rVV10, with HSE06 for the gap that is marked so", "program": "dft", "known_error": "Layers with moments or a Hubbard U are all but untested against measurement, and in our tests of r²SCAN+rVV10 on others its exfoliation energies lay within the wide scatter of measurements for three crystals and 35% under the one measurement for a fourth, the gaps of 11 monolayers were on average a fifth narrower than tunnelling spectra give on a substrate (which itself narrows them), and the ionisation energies of three dichalcogenides were within 0.15 eV of the usual values on a substrate, so that with the narrow gaps their affinities came out 0.4 to 0.6 eV too large, while wide-gap BN's ionisation energy was 1.5 eV too small. Those tests were all without HSE06."}, "notes": ["Those differ slightly, which adds to the error of any difference between the runs, and can by itself fail a check.", "The gap is called direct or indirect in the zone of the layer's magnetic cell.", "The layer's values leave out spin–orbit coupling.", "The free layer keeps the order of spins that it has within the crystal, and no other was tried.", "The shortest contact between the crystal's layers is S–S.", "The layer was relaxed with about 14 Å of vacuum between its images, keeping its symmetry, and wasn't tested for distortions or unstable vibrations. Its cell is converged to about 0.3% by its stress, with any steps made between relaxations in fixed cells.", "The space group and the ground state are the bulk crystal's, as are the sizes of the errors in the later notes, though their warnings about the method hold for the layer too.", "The remaining notes are on the crystal's structure and ground state.", "r²SCAN+rVV10 can choose the wrong magnetic order, or give one to a crystal that really has none."], "caution": "Some of these results are doubtful; see the notes after them.", "values": {"exfoliation_energy_meV_per_Å2": 18.6, "exfoliation_energy_meV_per_atom": 61, "exfoliation_energy_from_a_better_stacking_meV_per_Å2": 20.7, "layer_band_gap_eV": 0.26, "layer_gap_is_direct": null, "layer_least_direct_gap_eV": 0.32, "layer_least_direct_gap_at": "Γ", "layer_band_gap_hse06_eV": 0.7, "layer_ionisation_energy_eV": 5.99, "layer_electron_affinity_eV": 5.73, "layer_magnetic_order": "antiferromagnetic", "layer_thickness_between_outermost_nuclei_Å": 2.84, "layer_strain_when_freed_percent": 0.0, "layer_spacing_in_the_crystal_Å": 5.9, "shortest_contact_between_layers_Å": 3.65}, "structure": {"free_layer": {"layer_group_in_its_standard_setting": "c2/m11", "cell": {"a": 3.392, "b": 17.496, "gamma": 90.0}, "columns": ["element", "x", "y", "height_Å", "moment_within_its_sphere_μB"], "atoms": [["Mn", 0.0, 0.0, 0.0, 2.94], ["Mn", 0.5, 0.5, 0.0, -2.94], ["Ti", 0.0, 0.334, -0.01, -0.01], ["Ti", 0.5, 0.834, -0.01, 0.01], ["Ti", 0.0, 0.666, 0.01, -0.01], ["Ti", 0.5, 0.166, 0.01, 0.01], ["S", 0.0, 0.2218, -1.419, 0.0], ["S", 0.5, 0.7218, -1.419, 0.0], ["S", 0.0, 0.8919, -1.391, -0.02], ["S", 0.5, 0.3919, -1.391, 0.02], ["S", 0.0, 0.5519, -1.348, 0.06], ["S", 0.5, 0.0519, -1.348, -0.06], ["S", 0.0, 0.4481, 1.348, 0.06], ["S", 0.5, 0.9481, 1.348, -0.06], ["S", 0.0, 0.1081, 1.391, -0.02], ["S", 0.5, 0.6081, 1.391, 0.02], ["S", 0.0, 0.7782, 1.419, 0.0], ["S", 0.5, 0.2782, 1.419, 0.0]], "relaxed_in": "r²SCAN+rVV10"}, "bulk_crystal": {"cell": {"a": 15.184, "b": 3.392, "c": 7.105, "beta": 107.03}, "sites": [["Mn", "2a", 0, 0, 0], ["Ti", "4i", 0.3335, 0, 0.6687], ["S", "4i", 0.1615, 0, 0.0872], ["S", "4i", 0.1671, 0, 0.5748], ["S", "4i", 0.4999, 0, 0.771]], "relaxed_in": "r²SCAN+rVV10", "starting_structure": "a calculated one from the Alexandria database"}}, "ground_state": {"method": "r²SCAN+rVV10", "program": "dft", "energy_above_hull_meV_per_atom": 23, "magnetic_order": "antiferromagnetic"}, "notes_on_the_results": {"notes": ["By an estimate from runs of rigid layers, the crystal would gain 2.1 meV/Å² by sliding its layers to another stacking.", "The layer's gap comes out indirect, with its valence top at Γ and its conduction bottom at S, but by under 0.1 eV, too little for the method to settle.", "In HSE06, by the DFT code, at the same positions and without spin–orbit coupling, the layer's gap is 0.70 eV. The crystal's gap in HSE06 is 0.60 eV.", "The cell given is the layer's magnetic one, with 2 times the area of its chemical cell.", "The remaining notes are on the crystal's structure and ground state.", "Calculated moments can open a gap as narrow as this crystal's in one that is really a metal, as r²SCAN's do in TaSe₂, though a real gap may also be wider."]}, "run_times": {"this_property": ["r²SCAN+rVV10 single point, 11 runs (18 atoms, spin-polarised): from 12 s (18 k-points, cell with vacuum) to 19 s (126 k-points) on 16 vCPUs (AMD EPYC), summing to 3.0 min.", "r²SCAN+rVV10 relaxation in a fixed cell, 3 runs (18 atoms, 18 k-points, spin-polarised, cell with vacuum): from 16 s (4 steps) to 24 s (5 steps) on 16 vCPUs (AMD EPYC), summing to 58 s.", "r²SCAN+rVV10 single point with band energies, 3 runs (18 atoms, 18 k-points, spin-polarised, cell with vacuum): from 23 s (bands at 10 k-points) to 50 s (bands at 70 k-points) on 16 vCPUs (AMD EPYC), summing to 1.8 min.", "HSE06 single point with band energies, 2 runs (18 atoms, 6 k-points, spin-polarised): 39 s (bands at 2 k-points) and 44 s (bands at 6 k-points) on 32 vCPUs (AMD EPYC).", "HSE06 single point with band energies, 2 runs (18 atoms, 24 k-points, spin-polarised): 38 s (bands at 1 k-point) and 52 s (bands at 5 k-points) on 16 vCPUs (AMD EPYC).", "PBEsol+U single point, 12 runs (18 atoms, spin-polarised): from 6 s (12 k-points) to 22 s (5 k-points, cell with vacuum) on 4 vCPUs (AMD EPYC), summing to 2.7 min.", "PBEsol+U search for the lowest filling of the orbitals, 2 runs (18 atoms, spin-polarised, light settings): 9 s (12 k-points) and 38 s (5 k-points, cell with vacuum) on 4 vCPUs (AMD EPYC).", "HSE06 single point with band energies (18 atoms, 6 k-points, bands at 2 k-points, spin-polarised): 5.7 min on 32 vCPUs (AMD EPYC).", "HSE06 single point with band energies (18 atoms, 24 k-points, bands at 1 k-point, spin-polarised): 4.4 min on 16 vCPUs (AMD EPYC).", "Together these used 7.1 vCPU-hours."]}}